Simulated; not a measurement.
{"formula": "HfSe3", "space_group": "P2_1/m", "property": "point defect", "of": {"defect": "O on Se's site", "site": ["Se", "2e", 0.7372, 0.25, 0.4469]}, "method": {"name": "r²SCAN+rVV10 supercell at one k-point, searched from several starting structures in PBEsol, corrected for its size, and set against HSE06's band edges", "program": "VASP 6.6.1, with our DFT code for the band edges and the permittivity, and pydefect 0.10.1 for the correction", "known_error": "This sort of defect wasn't checked systematically, but donors' levels deeper than 0.1 eV were 0.4 eV from measured ones on average, and anion vacancies' 0.6 eV; formation energies were 0.5 eV off for Schottky and Frenkel pairs, nearly all in halides, and a like calculation of neutral oxygen vacancies was 0.8 eV off."}, "notes": ["Charges from +2 to −4 were calculated, in a supercell of 48 atoms whose images lie 10.3 Å apart. There, at one mean-value k-point, away from Γ, VASP relaxed 24 defect structures with PBEsol, and then, with r²SCAN+rVV10, the best at each charge that the defect held. A relaxation stops, often at its first step in the second functional, once it is predicted to gain under 4 meV more in the first or 8 meV in the second, and that gain is counted. One that runs out of steps may have up to 50 meV left. The size correction (after Kumagai and Oba) uses a static permittivity of 6.7 to 16.5 by axis. Of three sites it is on the one that is lowest at a charge of 0, by 0.34 and 0.34 eV in PBEsol. Its other charges were started only there, and on another site its levels may differ.", "O₂ is taken as no richer than at 1000 K and 1 bar, and all else is at 0 K.", "An electron that might trap itself beside it wasn't sought. Only the nearest neighbours are listed, so longer bonds may be left out.", "The remaining notes are on the crystal's structure and ground state.", "With spin–orbit coupling a gap in r²SCAN+rVV10 is usually too narrow, so it needn't be nearer the real one than the gap without."], "caution": "Some of these results are doubtful; see the notes after them.", "structure": {"cell": {"a": 5.404, "b": 3.726, "c": 9.464, "beta": 97.66}, "sites": [["Hf", "2e", 0.214, 0.25, 0.3435], ["Se", "2e", 0.047, 0.25, 0.8259], ["Se", "2e", 0.6117, 0.25, 0.8307], ["Se", "2e", 0.7372, 0.25, 0.4469]], "relaxed_in": "r²SCAN+rVV10", "starting_structure": "a calculated one from the Materials Project"}, "values": {"host_band_gap_eV": 0.94, "stable_charges": [0], "transition_levels": [], "formation_energy_with_fermi_level_at_valence_band_top_eV": {"0": 1.65, "-1": 2.9, "-2": 4.26}, "formation_energy_with_fermi_level_in_mid_gap_eV": 1.65, "growth_for_these_energies": {"favours_the_defect": "most", "chemical_potentials_from_elements_at_0_K_eV": {"O": -3.45, "Se": 0.0}, "in_equilibrium_with": ["elemental Se", "solid HfO₂ from the Materials Project"]}}, "ground_state": {"method": "r²SCAN+rVV10", "program": "our DFT code", "energy_above_hull_meV_per_atom": 0, "magnetic_order": "none"}, "notes_on_the_results": {"notes": ["Aligned by the mean electrostatic potential, HSE06's valence-band top lies 0.20 eV below r²SCAN+rVV10's, and its conduction-band bottom 0.22 eV above r²SCAN+rVV10's, whose gap is 0.52 eV with the supercell's settings. These values leave out spin–orbit coupling, which narrows the ground state's gap by 0.11 eV. Unless it is said below, a deep level stays put while those edges move, so its depth changes by that edge's shift.", "The defect is neutral at every Fermi level, with no level in the gap. No negative state was found to be stable in the gap (though the crossing (0/−1) lies only 0.30 eV inside the conduction band).", "At a charge of 0, it has 2 Hf at 2.01 Å, where Se had 4 Hf at 2.71 to 2.88 Å, and lies 0.7 Å off the site.", "With the Fermi level at the valence-band top, the formation energy is 6.26 eV at a charge of −3. By these runs that charge is never stable, and in a larger cell the defect may not keep it.", "The remaining notes are on the crystal's structure and ground state.", "At its size, the gap in r²SCAN+rVV10 is typically 20 to 40% too narrow, by our tests, and can be under half the real one."]}, "run_times": {"this_property": ["Our DFT code, r²SCAN single point, 2 runs (8 atoms): 7 s (48 k-points) and 14 s (210 k-points) on 4 vCPUs (AMD EPYC).", "Our DFT code, r²SCAN single point with band energies (8 atoms, 126 k-points, bands at 191 k-points): 7 s on 16 vCPUs (AMD EPYC).", "Our DFT code, r²SCAN single point with band energies, 3 runs (8 atoms): from 10 s (126 k-points, bands at 19 k-points) to 12 s (126 k-points, bands at 24 k-points) on 4 vCPUs (AMD EPYC), summing to 33 s.", "Our DFT code, HSE06 single point with band energies (8 atoms, 80 k-points, bands at 4 k-points): 2.0 min on 16 vCPUs (Intel Xeon).", "Our DFT code, r²SCAN DFPT Γ-point phonons, permittivity and Born charges with their ground state (8 atoms, 126 k-points, 840-point k-mesh for the density and further k-points of its own for the field's response): 11 min on 16 vCPUs (AMD EPYC).", "pydefect, finite-size charge corrections, 24 runs: 2 to 3 s each on 4 vCPUs (Intel Xeon), summing to 51 s.", "Its runs, timed or not, include those on the perfect crystal, and any on an element, but not those behind its hull of competing phases."]}}